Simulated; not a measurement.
{"formula": "Al2SbAs", "space_group": "P-4m2", "property": "doping limits", "method": {"name": "r²SCAN+rVV10 supercells of the charged native defects, at one k-point, corrected for their size, and set against HSE06's band edges, with the energies of some that come near setting a limit from a larger supercell of 96 atoms", "program": "VASP 6.6.1, with our DFT code for the band edges and the permittivity, and pydefect 0.10.1 for the correction", "known_error": "Where two crystals' limits differed by 0.75 eV or more, the one with the lower value had reached the higher measured carrier density in 26 of 26 p-type pairs, mostly against three oxides, and 36 of 47 n-type ones, and in wide gaps the limits can be too hopeful by 0.7 eV or more."}, "notes": ["The limits are from vacancies of Al, Sb and As; interstitial Al, Sb and As; the antisites As on Al, Sb on Al, Al on As and Al on Sb. Net charges are in brackets, with any spin. With its electrons paired, each is taken at its usual charges, or, if it has none, at growing charges of both signs, up to one that is too great for it, and beyond 4 only as far as its ions' full charges lead. Unpaired electrons are tried where one of those states has a level for them. A listed state needn't be the defect's stable one anywhere in the gap, and at a high charge may include carriers that the host traps beside it. The supercell has 48 atoms, and its images lie 11.1 Å apart. There, at one mean-value k-point, away from Γ, VASP relaxed 109 defect structures with PBEsol, and then, with r²SCAN+rVV10, each defect's best at each charge that it held. A relaxation stops, often at its first step in the second functional, once it is predicted to gain under 4 meV more in the first or 8 meV in the second, and that gain is counted. One that runs out of steps may have up to 50 meV left. The size correction (after Kumagai and Oba) uses a static permittivity of 11.0 to 11.2 by axis.", "A limit is the Fermi level at which the first of these native defects costs nothing, and says nothing of whether a dopant dissolves or is shallow.", "The remaining notes are on the crystal's structure and ground state.", "Without spin–orbit coupling, a narrow gap in r²SCAN+rVV10 of a compound of Sb, Te, Hg or Tl can be too wide as well as too narrow.", "With spin–orbit coupling a gap in r²SCAN+rVV10 is usually too narrow, so it needn't be nearer the real one than the gap without."], "structure": {"cell": {"a": 4.177, "c": 5.92}, "sites": [["Al", "2g", 0, 0.5, 0.2692], ["Sb", "1a", 0, 0, 0], ["As", "1c", 0.5, 0.5, 0.5]], "relaxed_in": "r²SCAN+rVV10", "starting_structure": "an ordered model of a disordered alloy, made by putting other elements into a structure from the Materials Project or the Crystallography Open Database and relaxing it with the learned potential PET-OMat"}, "values": {"host_band_gap_eV": 1.33, "p_type_limit_above_valence_band_eV": -0.49, "n_type_limit_below_conduction_band_eV": -0.63, "growth_for_these_limits": "the best for each doping"}, "ground_state": {"method": "r²SCAN+rVV10", "program": "our DFT code", "energy_above_hull_meV_per_atom": 37, "magnetic_order": "none"}, "repeats": [{"of": "the study of doping limits", "report": ["With r²SCAN+rVV10, our DFT code recomputed the defects that set a limit in VASP, or come within 0.15 eV of that, on VASP's structures, with its own PAW files and elemental energies. The conditions of growth, the permittivity and HSE06's shift of the band edges weren't recomputed. Our DFT code's orbitals weren't examined, so VASP's runs decide which states count, and which of them move with a band edge. The larger supercell wasn't repeated, so our DFT code's energies are the first one's, with the changes that VASP found in the larger. VASP's values are in brackets. Counted from its band edge into the gap, the p-type limit is −0.48 eV (−0.49) and the n-type limit is −0.66 eV (−0.63)."], "run_times": {"this_calculation": ["Our DFT code, r²SCAN+rVV10 single point, 4 runs (1 k-point): from 16 s (48 atoms) to 23 s (49 atoms, charged cell) on 4 vCPUs (AMD EPYC), summing to 76 s.", "pydefect, finite-size charge corrections, 3 runs: 2 s each on 4 vCPUs (AMD EPYC), summing to 6 s.", "Our DFT code, r²SCAN+rVV10 single point with band energies (4 atoms, 245 k-points, bands at 4 k-points): 6 s on 4 vCPUs (AMD EPYC).", "Together these used 5.9 vCPU-minutes."]}}], "notes_on_the_results": {"notes": ["Aligned by the mean electrostatic potential, HSE06's valence-band top lies 0.22 eV below r²SCAN+rVV10's, and its conduction-band bottom 0.09 eV above r²SCAN+rVV10's, whose gap is 1.02 eV with the supercell's settings. These values leave out spin–orbit coupling, which narrows the ground state's gap by 0.17 eV. The chemical potentials are bounded by the crystal's competing phases, calculated in our DFT code with r²SCAN+rVV10 at 0 K. Any lower form of its own formula is ignored. These energies put the crystal 37 meV per atom above its competing phases of other formulas, so it is taken as level with them, which narrows the chemical potentials' range or fixes them.", "With r²SCAN+rVV10, VASP also relaxed the defects that come within 0.2 eV of setting a limit in a larger supercell, of 96 atoms whose images lie 14.5 Å apart, and corrected them likewise. That changed their energies by −0.09 eV for interstitial Al (3+), −0.06 eV for Sb on Al (2+), −0.13 eV for the Al vacancy (3−) and −0.10 eV for Al on As (2−). The results include those changes, while the structures and the other defects' energies are the first cell's. The first cell alone gave a p-type limit of −0.52 eV and an n-type limit of −0.67 eV. In our tests, doubling the cell once more moved such defects' pinning levels by 0.03 eV on average, either way, and by 0.16 at most.", "p-type limit: −0.49 eV, counted from the valence-band top into the gap, and so inside the band. Only with the Fermi level there would interstitial Al (3+) and Sb on Al (2+) cost nothing. This is with chemical potentials, counted from the elements at 0 K, of −0.25 eV for Al, −0.23 eV for Sb and −0.97 eV for As, in equilibrium with solid AlAs from the Materials Project and solid AlSb from the Materials Project.", "In that growth, with the Fermi level at the valence-band top, the formation energies, in the order in which the donors would pin it, are 1.47 eV for interstitial Al (3+), 0.98 eV for Sb on Al (2+), 2.48 eV for interstitial Sb (3+), 1.73 eV for interstitial Al (2+, spin 1/2), 2.82 eV for the Sb vacancy (3+), 1.95 eV for As on Al (2+), 2.95 eV for interstitial As (3+), 2.62 eV for interstitial Sb (2+, spin 1/2), 2.69 eV for the Sb vacancy (2+, spin 1/2), 1.38 eV for Sb on Al (+, spin 1/2), 2.79 eV for interstitial As (2+, spin 1/2), 2.04 eV for As on Al (+, spin 1/2), 2.58 eV for the Sb vacancy (+), 2.72 eV for the As vacancy (+), 2.88 eV for interstitial As (+) and 3.00 eV for interstitial Sb (+). Where a defect costs more at a greater charge, by these energies it never takes that charge with the Fermi level in the gap. Interstitial Al (3+) has 2 As at 2.52 Å, 2 Sb at 2.64 Å and 1 Al at 3.03 Å.", "n-type limit: −0.63 eV, counted from the conduction-band bottom into the gap, and so inside the band. Only with the Fermi level there would the Al vacancy (3−) cost nothing. This is with chemical potentials, counted from the elements at 0 K, of 0.00 eV for Al, −0.48 eV for Sb and −1.22 eV for As, in equilibrium with elemental Al, solid AlAs from the Materials Project and solid AlSb from the Materials Project.", "In that growth, with the Fermi level at the conduction-band bottom, the formation energies, in the order in which the acceptors would pin it, are 1.89 eV for the Al vacancy (3−), 1.59 eV for Al on As (2−), 1.75 eV for the Al vacancy (2−, spin 1/2), 1.82 eV for Al on Sb (2−), 4.31 eV for the As vacancy (4−, spin 1/2), 3.26 eV for the As vacancy (3−), 3.49 eV for the Sb vacancy (3−), 2.48 eV for the Sb vacancy (2−, spin 1/2), 2.81 eV for the As vacancy (2−, spin 1/2), 5.11 eV for interstitial As (3−), 1.71 eV for Al on Sb (−, spin 1/2), 1.76 eV for the Sb vacancy (−), 1.79 eV for Al on As (−, spin 1/2), 5.51 eV for interstitial Sb (3−), 2.10 eV for the Al vacancy (−), 4.42 eV for interstitial As (2−, spin 1/2), 4.80 eV for interstitial Sb (2−, spin 1/2), 2.57 eV for the As vacancy (−), 3.00 eV for interstitial As (−) and 3.50 eV for interstitial Sb (−). Where a defect costs more at a greater charge, by these energies it never takes that charge with the Fermi level in the gap. Around the Al vacancy (3−), its 2 nearest As (at first 2.50 Å away) move about 0.1 Å inwards, and its 2 nearest Sb (at first 2.63 Å away) move about 0.3 Å inwards.", "The As vacancy (3+) and the As vacancy (2+) are left out, since each doesn't hold that charge here, and takes electrons from the valence band or from distant atoms. Whether a defect holds a charge was tested only in PBEsol or r²SCAN, so a state that is left out might be held with the Fermi level between r²SCAN's band edge and HSE06's. The p-type limit lies beyond r²SCAN's own band edge, so such a state could pin the Fermi level sooner. A hole or an electron in a wide orbital that is made of a band's own states is taken to move with that band's edge from r²SCAN to HSE06. The formation energies above include that change, which is 0.19 eV for the Sb vacancy (3−), 0.09 eV for the Sb vacancy (2−, spin 1/2), 0.19 eV for interstitial As (3−), 0.09 eV for interstitial As (2−, spin 1/2), 0.19 eV for interstitial Sb (3−) and 0.09 eV for interstitial Sb (2−, spin 1/2)."]}, "run_times": {"this_property": ["Our DFT code, r²SCAN single point, 2 runs (4 atoms): 5 s (96 k-points) and 9 s (392 k-points) on 4 vCPUs (AMD EPYC).", "Our DFT code, r²SCAN single point with band energies, 3 runs (4 atoms): from 5 s (96 k-points, bands at 78 k-points) to 5 s (245 k-points, bands at 4 k-points) on 4 vCPUs (AMD EPYC), summing to 15 s.", "Our DFT code, HSE06 single point with band energies (4 atoms, 245 k-points, bands at 4 k-points): 29 s on 16 vCPUs (AMD EPYC).", "Our DFT code, r²SCAN DFPT Γ-point phonons, permittivity and Born charges with their ground state (4 atoms, 216 k-points, 1,000-point k-mesh for the density and further k-points of its own for the field's response): 54 s on 4 vCPUs (AMD EPYC).", "pydefect, finite-size charge corrections, 151 runs: 2 to 3 s each on 4 vCPUs, summing to 5.3 min.", "Its runs, timed or not, include those on the perfect crystal, and any on an element, but not those behind its hull of competing phases."]}}